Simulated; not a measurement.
{"material": "amorphous SiO₂/largely crystalline HfO₂ with an oxide layer of 75% Gd and 25% Be", "family": "dipole layers between amorphous silica and largely crystalline hafnia", "design": {"dopant": "Be", "codopant": "Gd", "share": 75}, "added_cations_1e14_per_cm2": {"Be": 1.81, "Gd": 5.44}, "method": "Learned potentials made this structure. NEP89 quenched the two films, and PET-MAD relaxed them, and then, with every mass set to 25 u, melted the middle of the stack at 5000 K, held it at 3200 K for 4.5 ps, cooled it to 1400 K in 9 ps and then to 100 K, and relaxed it. r²SCAN in VASP at 420 eV (PAW, Γ point, dipole correction) then relaxed it for up to 12 steps, towards 0.12 eV/Å. Atoms tagged 0 stayed where the potentials put them, and those tagged 2 moved as one body. A threshold shift is the vacuum step of a blank, which is the same stack with a layer of HfO₂, less this stack's. The learned potential is poor for open 4f shells, so it melted Y in place of Gd, and only the DFT relaxation tells the two apart. There Gd is trivalent, with its 4f electrons held in the core, so their levels are left out of the gap. Our DFT code has no PAW file of Eu, Gd or Yb with 4f in the core, so VASP calculated these cells. The undoped ones are our DFT code's.", "check_against_measurements": "This method missed its check: for six elements, differences between mean shifts were 0.32 V off, where 0.25 was allowed and predicting no change gives 0.44. That supports a large change's direction, and not its size. The other quantities are unchecked. No measured shift was compared for Be. Measured with Gd alone, in other stacks: about −0.35 V from a cap of unknown dose, though +0.11 V without the gate's silicon overlayer (Caraveo-Frescas et al., Applied Physics Letters, 2012).", "limits": "There is no silicon channel, gate metal or fixed charge, and the layer was put at the interface by hand. The potentials have no explicit long-range electrostatics. PET-MAD's energies favour large dipoles more than r²SCAN's do, so it probably exaggerates differences between layers. The slab's free faces can set its gap. The melt's height is fixed by an assumed volume for each oxide, which the added thickness mostly repeats.", "note": "This is one small glass. Its step scatters from glass to glass by 0.6 to 1.2 V, depending on the layer, so only the mean of many is a prediction. A state's shares are of its weight inside VASP's PAW spheres, and another division would give other shares.", "zero_of_the_shifts": "The blank only adds HfO₂ to HfO₂, which should shift nothing, yet its vacuum step lies 0.26 ± 0.05 V from that of the stack with no layer, for an unknown cause. So the zero of these shifts is unsure by about that much, and those from the blank were mostly more negative than the measured ones.", "threshold_shift_of_all_cells_V": {"mean": -0.339, "standard_error": 0.062, "cells": 125, "mean_from_the_stack_with_no_layer": -0.072}, "r2SCAN": {"vacuum_step_hafnia_less_silica_eV": -1.276, "slab_gap_eV": 4.004, "highest_filled_state_shares": {"O": 0.95, "Si": 0.0, "Hf": 0.03, "Be": 0.0, "Gd": 0.02}, "lowest_empty_state_shares": {"O": 0.15, "Si": 0.0, "Hf": 0.81, "Be": 0.0, "Gd": 0.04}, "threshold_shift_V": -0.268, "largest_force_left_eV_per_angstrom": 0.118, "dopants": {"Be": {"effective_coordination_number": 3.39, "oxygen_bond_angstrom": 1.62, "share_of_its_oxygens_on_Si": 0.57, "share_of_its_oxygens_on_Hf": 0.43}, "Gd": {"effective_coordination_number": 5.32, "oxygen_bond_angstrom": 2.288, "share_of_its_oxygens_on_Si": 0.56, "share_of_its_oxygens_on_Hf": 0.56}}, "Si_O_Si_bridges": 40, "oxygens_on_one_Si": 16, "O_O_bonds": 0}, "structure_from_the_learned_potentials": {"cell_angstrom": [10.5, 10.5, 29.0], "elements": "O Si Si Si O O O Si O O O O O O O Si O O Si Si O O Si O O Si O O Si O Si O Si O Si O O O Si O O O O O Si Si O O O Si O O O O Si O O Si O O O O O Si O Si O Si Si Si O O O O O Hf O Hf O O Hf Hf Hf Hf Hf O O O Hf O O O O Hf O Hf O O O O O O O O O O O O O Hf O Hf Hf O Hf Hf O O O O Hf Hf O O O Hf O O Hf O Hf Hf Hf O O O Hf O O O O Hf O O O O Be Gd Gd O O Gd Gd O O O O O Gd O Gd O Be", "tags": "1110101001101010110001001000111010000111111011110110101010000101001110101111211111112121212222212212122212221221222111112111222111222211221221211111111111111111111", "positions_angstrom": [[1.285, 8.325, 10.607], [6.972, 9.644, 10.4], [1.052, 5.372, 15.055], [6.634, 8.382, 7.515], [6.342, 3.19, 10.671], [3.826, 2.789, 8.83], [7.094, 0.741, 10.394], [9.465, 2.589, 8.283], [0.504, 2.255, 7.819], [8.068, 7.178, 12.831], [1.606, 5.885, 9.832], [0.215, 10.23, 7.777], [8.349, 9.115, 10.988], [9.564, 5.928, 6.096], [5.738, 9.168, 11.334], [0.152, 10.073, 6.141], [3.398, 2.126, 14.246], [5.574, 3.156, 13.316], [8.408, 1.641, 5.846], [4.251, 2.934, 7.29], [5.741, 6.997, 7.517], [3.078, 5.322, 17.975], [5.97, 5.375, 7.438], [7.142, 5.053, 6.374], [6.419, 5.685, 11.442], [5.689, 0.572, 6.108], [8.088, 7.968, 6.972], [10.138, 7.206, 8.406], [7.614, 2.217, 10.706], [10.208, 5.889, 14.324], [5.738, 4.691, 10.334], [8.391, 1.663, 7.481], [3.303, 1.84, 10.068], [6.766, 9.087, 8.957], [2.854, 0.858, 6.154], [1.548, 0.157, 5.482], [4.211, 0.313, 5.438], [1.72, 1.326, 9.89], [0.496, 7.027, 9.843], [8.104, 6.735, 16.151], [4.196, 4.96, 10.294], [9.893, 10.36, 15.255], [3.475, 2.523, 11.562], [4.683, 4.481, 6.991], [9.085, 8.009, 11.904], [2.24, 8.115, 11.935], [5.793, 6.852, 13.873], [8.99, 2.459, 9.864], [3.076, 2.492, 6.229], [7.174, 3.162, 13.526], [3.187, 6.81, 11.824], [6.43, 4.784, 8.874], [9.803, 6.899, 10.98], [9.149, 4.119, 7.886], [6.866, 6.14, 12.904], [2.651, 0.53, 7.764], [1.696, 7.926, 13.48], [9.586, 7.378, 6.873], [9.504, 0.503, 5.448], [8.792, 3.213, 5.447], [6.974, 1.133, 5.258], [4.208, 0.483, 10.186], [6.045, 9.573, 6.602], [4.494, 10.178, 11.568], [5.433, 1.809, 7.145], [8.686, 4.574, 6.393], [7.966, 2.255, 12.346], [0.551, 0.029, 16.328], [4.301, 2.168, 12.946], [1.196, 0.878, 8.398], [7.53, 4.772, 13.64], [10.424, 8.464, 5.975], [0.538, 3.983, 15.724], [2.508, 5.01, 14.455], [1.491, 2.645, 20.096], [8.342, 6.606, 18.302], [10.171, 1.231, 21.927], [3.156, 4.021, 19.604], [4.904, 7.824, 19.982], [8.552, 10.385, 19.848], [6.284, 7.947, 15.771], [10.086, 4.048, 19.599], [10.218, 9.171, 19.607], [6.67, 9.247, 19.562], [6.671, 5.01, 23.316], [9.876, 5.277, 17.813], [4.923, 8.962, 23.68], [4.91, 2.64, 20.033], [4.923, 7.594, 22.21], [8.414, 5.159, 19.878], [3.167, 3.759, 21.73], [6.671, 6.478, 21.921], [10.175, 3.759, 21.733], [10.171, 5.008, 23.319], [3.169, 1.23, 21.925], [8.421, 1.373, 18.5], [4.918, 3.713, 23.681], [1.424, 8.958, 23.682], [3.089, 7.912, 17.995], [10.17, 6.478, 21.926], [6.861, 0.114, 18.012], [1.423, 3.712, 23.693], [1.42, 0.901, 23.742], [8.421, 0.905, 23.741], [3.171, 10.465, 17.904], [8.418, 6.156, 23.74], [6.678, 3.757, 21.733], [4.922, 0.903, 23.734], [6.884, 2.696, 18.066], [4.922, 2.344, 22.209], [6.679, 9.007, 21.727], [1.487, 1.386, 18.523], [1.421, 7.593, 22.207], [1.42, 6.155, 23.74], [8.422, 7.595, 22.208], [1.381, 6.598, 18.232], [8.391, 2.603, 20.113], [10.15, 7.832, 18.087], [1.354, 1.412, 16.394], [1.432, 7.827, 20.007], [10.171, 10.255, 23.313], [3.23, 9.201, 19.616], [1.433, 10.364, 19.846], [4.938, 6.346, 16.231], [3.173, 6.479, 21.925], [6.674, 10.259, 23.312], [10.173, 9.008, 21.726], [4.95, 10.329, 19.843], [6.649, 4.021, 19.619], [8.353, 7.874, 19.981], [1.42, 2.346, 22.216], [8.423, 2.348, 22.214], [3.17, 10.255, 23.312], [8.426, 3.713, 23.691], [7.168, 9.411, 14.811], [9.754, 9.015, 12.99], [3.17, 5.008, 23.317], [6.675, 1.23, 21.922], [1.553, 9.28, 16.139], [4.923, 6.155, 23.743], [8.425, 8.962, 23.683], [4.831, 6.474, 18.228], [3.17, 9.007, 21.725], [6.514, 7.984, 17.899], [3.108, 2.655, 18.002], [7.896, 2.544, 14.826], [3.124, 9.154, 16.731], [0.004, 8.087, 14.853], [2.578, 3.15, 15.831], [10.307, 0.041, 17.84], [6.666, 5.417, 18.118], [8.356, 0.222, 13.826], [8.85, 4.671, 15.689], [4.334, 8.78, 15.734], [1.299, 5.146, 19.686], [3.174, 9.445, 12.078], [10.168, 2.522, 18.247], [1.388, 6.605, 16.098], [3.628, 6.946, 14.416], [4.858, 5.117, 19.802], [5.019, 1.307, 18.286], [5.027, 0.725, 12.692], [2.974, 5.81, 10.61]]}, "structure_after_r2SCAN": {"cell_angstrom": [10.5, 10.5, 29.0], "elements": "O Si Si Si O O O Si O O O O O O O Si O O Si Si O O Si O O Si O O Si O Si O Si O Si O O O Si O O O O O Si Si O O O Si O O O O Si O O Si O O O O O Si O Si O Si Si Si O O O O O Hf O Hf O O Hf Hf Hf Hf Hf O O O Hf O O O O Hf O Hf O O O O O O O O O O O O O Hf O Hf Hf O Hf Hf O O O O Hf Hf O O O Hf O O Hf O Hf Hf Hf O O O Hf O O O O Hf O O O O Be Gd Gd O O Gd Gd O O O O O Gd O Gd O Be", "tags": "1110101001101010110001001000111010000111111011110110101010000101001110101111211111112121212222212212122212221221222111112111222111222211221221211111111111111111111", "positions_angstrom": [[1.217, 8.268, 10.609], [6.915, 9.552, 10.432], [0.996, 5.113, 14.897], [6.634, 8.382, 7.515], [6.301, 3.084, 10.591], [3.826, 2.789, 8.83], [7.13, 0.638, 10.48], [9.465, 2.589, 8.283], [0.504, 2.255, 7.819], [8.121, 6.967, 12.881], [1.621, 5.85, 9.798], [0.215, 10.23, 7.777], [8.223, 8.936, 11.08], [9.564, 5.928, 6.096], [5.632, 9.054, 11.279], [0.152, 10.073, 6.141], [3.361, 1.924, 14.215], [5.524, 3.031, 13.285], [8.408, 1.641, 5.846], [4.251, 2.934, 7.29], [5.741, 6.997, 7.517], [3.015, 4.982, 17.838], [5.97, 5.375, 7.438], [7.142, 5.053, 6.374], [6.464, 5.549, 11.441], [5.689, 0.572, 6.108], [8.088, 7.968, 6.972], [10.138, 7.206, 8.406], [7.601, 2.15, 10.691], [10.136, 5.608, 14.197], [5.732, 4.612, 10.321], [8.391, 1.663, 7.481], [3.299, 1.803, 10.044], [6.766, 9.087, 8.957], [2.854, 0.858, 6.154], [1.548, 0.157, 5.482], [4.211, 0.313, 5.438], [1.704, 1.317, 9.889], [0.484, 6.966, 9.822], [8.102, 6.521, 16.089], [4.195, 4.917, 10.316], [9.802, 10.194, 15.198], [3.475, 2.456, 11.543], [4.683, 4.481, 6.991], [9.062, 7.833, 11.903], [2.154, 8.044, 11.949], [5.777, 6.719, 13.833], [8.974, 2.42, 9.851], [3.076, 2.492, 6.229], [7.116, 3.015, 13.514], [3.163, 6.779, 11.797], [6.43, 4.784, 8.874], [9.77, 6.77, 10.928], [9.149, 4.119, 7.886], [6.872, 5.979, 12.919], [2.651, 0.53, 7.764], [1.581, 7.753, 13.455], [9.586, 7.378, 6.873], [9.504, 0.503, 5.448], [8.792, 3.213, 5.447], [6.974, 1.133, 5.258], [4.155, 0.41, 10.15], [6.045, 9.573, 6.602], [4.408, 10.079, 11.528], [5.433, 1.809, 7.145], [8.686, 4.574, 6.393], [7.952, 2.22, 12.316], [0.506, -0.216, 16.222], [4.262, 2.04, 12.924], [1.196, 0.878, 8.398], [7.466, 4.612, 13.68], [10.424, 8.464, 5.975], [0.502, 3.72, 15.589], [2.463, 4.797, 14.311], [1.411, 2.331, 19.999], [8.278, 6.306, 18.225], [10.103, 0.91, 21.804], [3.088, 3.704, 19.504], [4.817, 7.486, 19.88], [8.511, 10.068, 19.748], [6.22, 7.713, 15.732], [10.025, 3.73, 19.499], [10.169, 8.863, 19.5], [6.626, 8.942, 19.463], [6.603, 4.689, 23.192], [9.829, 4.984, 17.744], [4.855, 8.641, 23.556], [4.873, 2.307, 19.924], [4.855, 7.273, 22.086], [8.349, 4.837, 19.769], [3.099, 3.438, 21.606], [6.603, 6.156, 21.798], [10.107, 3.438, 21.609], [10.103, 4.687, 23.195], [3.101, 0.909, 21.801], [8.386, 1.053, 18.404], [4.85, 3.391, 23.557], [1.356, 8.637, 23.558], [3.013, 7.59, 17.888], [10.102, 6.157, 21.802], [6.852, -0.225, 17.909], [1.355, 3.39, 23.569], [1.352, 0.58, 23.619], [8.353, 0.584, 23.618], [3.064, 10.147, 17.831], [8.35, 5.835, 23.616], [6.61, 3.436, 21.609], [4.854, 0.582, 23.611], [6.87, 2.383, 17.959], [4.854, 2.023, 22.085], [6.611, 8.686, 21.603], [1.433, 1.061, 18.444], [1.352, 7.272, 22.083], [1.352, 5.834, 23.616], [8.354, 7.274, 22.084], [1.313, 6.278, 18.119], [8.336, 2.284, 20.007], [10.094, 7.53, 17.985], [1.331, 1.154, 16.324], [1.369, 7.5, 19.895], [10.103, 9.934, 23.189], [3.16, 8.867, 19.508], [1.367, 10.042, 19.769], [4.893, 6.104, 16.147], [3.105, 6.158, 21.802], [6.606, 9.937, 23.188], [10.105, 8.686, 21.602], [4.894, 9.985, 19.697], [6.593, 3.695, 19.5], [8.291, 7.559, 19.882], [1.352, 2.025, 22.092], [8.355, 2.027, 22.09], [3.102, 9.934, 23.188], [8.358, 3.392, 23.567], [7.173, 9.154, 14.794], [9.741, 8.842, 12.969], [3.102, 4.686, 23.193], [6.607, 0.908, 21.798], [1.463, 8.999, 16.047], [4.855, 5.834, 23.619], [8.357, 8.64, 23.559], [4.769, 6.158, 18.129], [3.102, 8.686, 21.601], [6.451, 7.662, 17.844], [3.043, 2.332, 17.966], [7.787, 2.335, 14.808], [3.038, 8.889, 16.662], [-0.236, 7.789, 14.879], [2.565, 2.971, 15.824], [10.272, -0.255, 17.754], [6.616, 5.103, 18.005], [8.289, 0.006, 13.718], [8.818, 4.365, 15.677], [4.297, 8.57, 15.708], [1.245, 4.821, 19.562], [3.082, 9.388, 12.083], [10.105, 2.223, 18.142], [1.297, 6.308, 16.003], [3.547, 6.769, 14.318], [4.796, 4.777, 19.664], [4.976, 0.978, 18.124], [5.002, 0.608, 12.64], [2.977, 5.778, 10.589]]}, "run_times": ["melt and quench of 2 cells with the learned potential PET-MAD, 64 runs (163 atoms): 2,070 to 7,181 s each on 4 vCPUs (AMD EPYC, Intel Xeon).", "r²SCAN relaxation in VASP, 127 runs (163 atoms): 736 to 7,932 s each on 16 vCPUs (AMD EPYC, Intel Xeon).", "HSE06 single point in VASP, 4 runs (163 atoms): 1,262 to 3,246 s each on 16 vCPUs (AMD EPYC)."]}